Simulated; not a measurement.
{"formula": "GdCoOsSi2", "space_group": "I-4m2", "property": "Mössbauer parameters", "of": {"nucleus": "155Gd"}, "method": {"name": "r²SCAN", "program": "dft", "known_error": "In our tests its isomer shifts missed 17 measured ones by 0.02 mm/s on average, of a range of 0.7."}, "notes": ["The parameters are for atoms at rest. Velocities are for the γ ray of 86.5 keV. The coupling is eQVzz, for the ground level's tabulated quadrupole moment Q of +1270 mb (Stone, IAEA, INDC(NDS)-0833, 2021).", "The isomer shift is against a source in SmPd₃, from the density at the nucleus by a straight line that is fitted to the measured shifts of 17 sites. Thirteen of those sites are in closely related silicides, and none is in an oxide. In our tests on three metals, Vzz was 0.4 to 1.6 times the measured one.", "Spin–orbit coupling is left out, which can move the gradients at and beside Gd and Os. In our tests it moved some heavy elements' by next to nothing, and Bi's in Bi₂Se₃ by over half.", "The gradients are those of the magnetic state, whose order, uneven filling of the orbitals or slight distortion can give a site a gradient or an asymmetry that the structure's symmetry forbids.", "The remaining notes are on the crystal's structure and ground state.", "r²SCAN can choose the wrong magnetic order in a metal."], "caution": "The crystal's structure or ground state is in some doubt; see the notes after the results.", "values": {"sites": {"Gd": {"isomer_shift_mm_per_s": 0.49, "quadrupole_coupling_mm_per_s": -5.59, "Vzz_1e21_V_per_m2": -12.7, "asymmetry": 0.0, "Vzz_axis": "along c"}}}, "structure": {"cell": {"a": 4.025, "c": 9.791}, "sites": [["Gd", "2a", 0, 0, 0], ["Co", "2c", 0, 0.5, 0.25], ["Os", "2d", 0, 0.5, 0.75], ["Si", "4e", 0, 0, 0.3706]], "relaxed_in": "r²SCAN", "starting_structure": "a calculated one from the Open Quantum Materials Database"}, "ground_state": {"method": "r²SCAN", "program": "dft", "energy_above_hull_meV_per_atom": 0, "magnetic_order": "antiferromagnetic", "kind_of_order_is_decided_in_this_method": false}, "notes_on_the_results": {"notes": ["No hyperfine field is given, since in our tests at Eu and Gd its contact part was 3 to 8 times the whole measured field.", "The remaining notes are on the crystal's structure and ground state.", "The magnetic order is undecided, since the lowest states are too close to rank with confidence."]}, "run_times": {"this_property": ["r²SCAN single point with electric field gradients, 2 runs (10 atoms, spin-polarised): 99 s (1,152 k-points) and 4.3 min (2,800 k-points) on 16 vCPUs (AMD EPYC)."]}}